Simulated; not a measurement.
{"formula": "MoPt3Zn2", "space_group": "P4/mmm", "property": "electric field gradients and quadrupole couplings", "method": {"name": "r²SCAN", "program": "dft", "known_error": "These runs use's own PAW data, which differ from the ground state's."}, "notes": ["The gradients are for atoms at rest. Vzz is the tensor's principal value of largest size. A coupling is the size of eQVzz/h, for the isotope's tabulated quadrupole moment Q (Stone, IAEA, INDC(NDS)-0833, 2021). A site's number counts its element's sites in the structure's order.", "Spin–orbit coupling is left out, which can move the gradients at and beside Pt. In our tests it moved some heavy elements' by next to nothing, and Bi's in Bi₂Se₃ by over half."], "caution": "Some of these results are doubtful; see the notes after them.", "structure": {"cell": {"a": 2.784, "c": 11.233}, "sites": [["Mo", "1a", 0, 0, 0], ["Pt", "1d", 0.5, 0.5, 0.5], ["Pt", "2h", 0.5, 0.5, 0.1724], ["Zn", "2g", 0, 0, 0.3396]], "relaxed_in": "r²SCAN", "starting_structure": "a calculated one from the Alexandria database"}, "values": {"sites": {"Mo": {"Vzz_1e21_V_per_m2": 0.34, "asymmetry": 0.0, "isotope": "95Mo", "quadrupole_coupling_size_MHz": 0.182, "highest_NQR_line_MHz": 0.055}, "Pt1": {"Vzz_1e21_V_per_m2": 20.1, "asymmetry": 0.0, "Vzz_axis": "along c"}, "Pt2": {"Vzz_1e21_V_per_m2": 2.43, "asymmetry": 0.0, "Vzz_axis": "along c"}, "Zn": {"Vzz_1e21_V_per_m2": -2.39, "asymmetry": 0.0, "isotope": "67Zn", "quadrupole_coupling_size_MHz": 7.06, "highest_NQR_line_MHz": 2.12}}}, "ground_state": {"method": "r²SCAN", "program": "dft", "energy_above_hull_meV_per_atom": 22, "magnetic_order": "none"}, "notes_on_the_results": {"notes": ["At Pt2, a coarser mesh of k-points changes the gradient by 5%.", "By Löwdin's projections in the DFT code, Pt1's d orbitals hold 9.30 electrons, and dxy + dx²−y² − (dxz + dyz)/2 − dz² is −0.09, with z along the axis of Vzz; Pt2's d orbitals hold 9.01 electrons, and dxy + dx²−y² − (dxz + dyz)/2 − dz² is −0.07, with z along the axis of Vzz. These counts move charge from anions to cations, so they compare only between sites with like neighbours, and to about 0.03 electron. A positive imbalance makes Vzz more positive, but uneven p orbitals, which aren't counted, often outweigh it.", "The gradient at Pt1 and Pt2 is what is left of large parts that cancel.", "At Mo and Zn, a coarser mesh of k-points may change the gradient by up to a quarter, or by 0.04 × 10²¹ V/m² where it is small.", "We haven't compared a gradient at Pt1 and Pt2 with measurement, so the known error doesn't cover it."]}, "run_times": {"this_property": ["r²SCAN single point with electric field gradients (6 atoms, 4,410 k-points): 42 s on 4 vCPUs (Intel Xeon).", "r²SCAN single point with electric field gradients on a coarser k-mesh as a check (6 atoms, 2,048 k-points): 19 s on 4 vCPUs (Intel Xeon).", "r²SCAN single point (6 atoms, 972 k-points): 14 s on 4 vCPUs (AMD EPYC).", "Together these used 5.0 vCPU-minutes."]}}